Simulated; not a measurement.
{"formula": "LaCuPBr", "space_group": "R-3m", "property": "Bader charges", "method": {"name": "r²SCAN+rVV10, with Bader's analysis of the density", "program": "our DFT code", "known_error": "In our tests on over 100 crystals, our DFT code's and VASP's mean charges of an element differed by 0.01 e in the median, and by about 0.3 e at most, in perchlorates, where our DFT code's match a calculation with all the electrons."}, "notes": ["A Bader charge is not an oxidation state: in a salt it's usually smaller, and in an alloy it also counts how the atoms share the space.", "Our own script averages the atoms' charges, and gives any maximum of the density on a bond between two like atoms of a non-metal or metalloid to those atoms.", "The remaining notes are on the crystal's structure and ground state.", "r²SCAN+rVV10 puts Cu's and Ag's filled d levels too high, so such a compound's gap is typically 0.6 to 1.1 eV too narrow, and can close."], "structure": {"cell": {"a": 4.107, "c": 39.727}, "sites": [["La", "6c", 0, 0, 0.0784], ["Cu", "6c", 0, 0, 0.3113], ["P", "6c", 0, 0, 0.3708], ["Br", "6c", 0, 0, 0.2057]], "relaxed_in": "r²SCAN+rVV10", "starting_structure": "a calculated one from the Alexandria database"}, "values": {"mean_charges_e": {"La": 1.7, "Cu": 0.23, "P": -1.23, "Br": -0.71}, "mean_basin_volumes_Å3": {"La": 21.3, "Cu": 14.2, "P": 23.0, "Br": 37.8}}, "ground_state": {"method": "r²SCAN+rVV10", "program": "our DFT code", "energy_above_hull_meV_per_atom": 38, "magnetic_order": "none"}, "run_times": {"this_property": ["Our DFT code, r²SCAN+rVV10 single point with Bader charges (8 atoms, 256 k-points): 32 s on 4 vCPUs (Intel Xeon)."]}}